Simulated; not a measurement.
{"formula": "Li2AgI3", "space_group": "Cc", "property": "effective masses", "method": {"name": "r²SCAN+rVV10 without spin–orbit coupling or phonons, as the bare bands' conductivity masses, averaged over each edge's carriers at 300 K", "program": "The DFT code and BoltzTraP2 26.3.1", "known_error": "In our tests against HSE06 with spin–orbit coupling, r²SCAN's mean masses were 8% off for the electrons of 12 semiconductors and 13% off for the holes of nine, which were mostly too light."}, "notes": ["A carrier's mass is the harmonic mean over directions.", "The distance to the next band is the least at one k-point, among the states within 0.1 eV of the edge.", "Spin–orbit coupling on its heavy atoms can change the masses markedly.", "The remaining notes are on the crystal's structure and ground state.", "r²SCAN+rVV10 puts Cu's and Ag's filled d levels too high, so such a compound's gap is typically 1 to 2 eV too narrow, and can close.", "With spin–orbit coupling a gap in r²SCAN+rVV10 is usually too narrow, so it needn't be nearer the real one than the gap without."], "structure": {"cell": {"a": 7.826, "b": 13.567, "c": 7.848, "beta": 109.5}, "sites": [["Li", "4a", 0, 0.0825, 0], ["Li", "4a", 0.0029, 0.2489, 0.5003], ["Ag", "4a", 0.0027, 0.4144, 0.0022], ["I", "4a", 0.3715, 0.0874, 0.1191], ["I", "4a", 0.374, 0.2557, 0.6299], ["I", "4a", 0.3864, 0.4165, 0.1298]], "relaxed_in": "r²SCAN+rVV10", "starting_structure": "a calculated one from the Alexandria database"}, "values": {"electron_mass_mₑ": 0.35, "electron_masses_by_direction_mₑ": {"along [101]": 0.32, "along b": 0.36, "along [10−1]": 0.36}, "electron_density_of_states_mass_mₑ": 0.34, "effective_density_of_conduction_states_at_300_K_per_cm3": 4.9e+18, "conduction_bottom_at": "Γ", "distance_to_the_next_conduction_band_eV": 0.97, "hole_mass_mₑ": 1.6, "hole_masses_by_direction_mₑ": {"normal to the ab plane": 0.7, "along a": 3.1, "along b": 9.0}, "hole_density_of_states_mass_mₑ": 2.9, "effective_density_of_valence_states_at_300_K_per_cm3": 1.3e+20, "valence_top_at": "Γ", "distance_to_the_next_valence_band_eV": 0.0}, "ground_state": {"method": "r²SCAN+rVV10", "program": "dft", "energy_above_hull_meV_per_atom": 10, "magnetic_order": "none"}, "run_times": {"this_property": ["r²SCAN+rVV10 single point with band energies, 6 runs (12 atoms, 3×3×3 k-mesh): from 16 s (bands at 46 k-points) to 39 s (bands at 320 k-points) on 16 vCPUs (Intel Xeon), summing to 3.0 min.", "BoltzTraP2, band interpolation and Boltzmann transport (12 atoms, 5 bands, 618 irreducible k-points): 20 s on 4 vCPUs (Intel Xeon).", "Together these used 49 vCPU-minutes."]}}